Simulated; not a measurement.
{"formula": "CsCeMnO3", "space_group": "Cmcm", "property": "Bader charges", "method": {"name": "r²SCAN+U (U = 1 eV on Ce and 1.7 eV on Mn), with Bader's analysis of the density", "program": "our DFT code", "known_error": "In our tests on over 100 crystals, our DFT code's and VASP's mean charges of an element differed by 0.01 e in the median, and by about 0.3 e at most, in perchlorates, where our DFT code's match a calculation with all the electrons."}, "notes": ["A Bader charge is not an oxidation state: in a salt it's usually smaller, and in an alloy it also counts how the atoms share the space.", "Our own script averages the atoms' charges, and gives any maximum of the density on a bond between two like atoms of a non-metal or metalloid to those atoms.", "The remaining notes are on the crystal's structure and ground state.", "In our tests on oxides, the gap in r²SCAN with a U missed measured ones by 0.5 eV on average, and was about as often too wide as too narrow.", "r²SCAN+U can choose the wrong magnetic order, or give one to a crystal that really has none."], "structure": {"cell": {"a": 3.739, "b": 13.308, "c": 9.816}, "sites": [["Cs", "4c", 0, 0.2718, 0.25], ["Ce", "4a", 0, 0, 0], ["Mn", "4c", 0, 0.5462, 0.25], ["O", "4c", 0, 0.969, 0.25], ["O", "8f", 0, 0.397, 0.5637]], "relaxed_in": "r²SCAN+U (U = 1 eV on Ce and 1.7 eV on Mn)", "starting_structure": "a calculated one from the Open Quantum Materials Database"}, "values": {"mean_charges_e": {"Cs": 0.82, "Ce": 2.04, "Mn": 1.34, "O": -1.4}, "mean_basin_volumes_Å3": {"Cs": 36.6, "Ce": 19.0, "Mn": 11.9, "O": 18.1}}, "ground_state": {"method": "r²SCAN+U", "program": "our DFT code", "energy_above_hull_meV_per_atom": 66, "magnetic_order": "antiferromagnetic"}, "run_times": {"this_property": ["Our DFT code, r²SCAN+U single point with Bader charges (24 atoms, 96 k-points, spin-polarised): 2.2 min on 16 vCPUs (Intel Xeon)."]}}